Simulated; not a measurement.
{"series": "dissociative adsorption, as the crystal changes (reaction: SiH₃CH₃(g) → SiH₂CH₃* + H*; face: (001)-2×1; cover of the other sites: H; site: the two atoms of one dimer)", "what_changes": "the crystal", "about": "These values are gathered from the members' own records, and the series may have further members that aren't given here. A pair of members is compared in the methods that have both. The methods disagree on it if two put it in opposite orders, each by more than any stated margin, and it's otherwise too close to tell if one is within that margin. Signs are counted likewise. A percentage is null where the mean size is within the margin. Agreement between methods doesn't show that they're right.", "quantities": [{"quantity": "the barrier from the lowest earlier minimum on the surface to the saddle, in eV", "methods_and_checks": [{"for": ["3C-SiC, at the two atoms of one dimer (bare Si and bare Si)"], "about": "Plane-wave PAW DFT on slabs in the DFT code, with no zero-point terms. A learned potential proposed the structures, r²SCAN+rVV10 converged them, and any other method is a single point on those. This sort of step missed our check against measurements. Against 3 measured activation energies of hydrides' and HCl's sticking on Si(001) and Ge(001), with zero-point terms added and the lowest of our mechanisms for each, r²SCAN+rVV10 was off by 0.33 eV on average (98% of their mean size), and too low in each. On the same structures the error was 0.26 eV (77%) in HSE06-D3(BJ), 0.21 eV (62%) in rev-vdW-DF2, 0.19 eV (57%) in RPBE. An apparent activation energy of sticking is only a rough measure of the saddle's energy from the gas. RPBE has no dispersion term, so can put a state that dispersion binds, as it does a large adsorbed molecule, far too high. The methods' agreement is therefore also counted without it."}, {"for": ["Ge, at the two atoms of one dimer (bare Ge and bare Ge)", "Si, at the two atoms of one dimer (bare Si and bare Si)"], "about": "Plane-wave PAW DFT on slabs in the DFT code, with no zero-point terms. A learned potential proposed the structures, r²SCAN+rVV10 converged them, and any other method is a single point on those. This sort of step missed our check against measurements. Against 3 measured activation energies of hydrides' and HCl's sticking on Si(001) and Ge(001), with zero-point terms added and the lowest of our mechanisms for each, r²SCAN+rVV10 was off by 0.33 eV on average (98% of their mean size), and too low in each. On the same structures the error was 0.26 eV (77%) in HSE06-D3(BJ), 0.21 eV (62%) in rev-vdW-DF2, 0.19 eV (57%) in RPBE. An apparent activation energy of sticking is only a rough measure of the saddle's energy from the gas. RPBE has no dispersion term, so can put a state that dispersion binds, as it does a large adsorbed molecule, far too high. The methods' agreement is therefore also counted without it. A value “on a cluster” is a hybrid's on the slab, corrected to the named method on a cluster that is cut from it, and so isn't independent of that hybrid's."}], "members": [{"member": "3C-SiC, at the two atoms of one dimer (bare Si and bare Si)", "r²SCAN+rVV10": 0.19, "HSE06-D3(BJ)": 0.17, "rev-vdW-DF2": 0.2, "RPBE": 0.26}, {"member": "Ge, at the two atoms of one dimer (bare Ge and bare Ge)", "r²SCAN+rVV10": 0.57, "HSE06-D3(BJ)": 0.65, "rev-vdW-DF2": 0.72, "RPBE": 0.57, "ωB97M-V on a cluster": 0.8}, {"member": "Si, at the two atoms of one dimer (bare Si and bare Si)", "r²SCAN+rVV10": 0.22, "CCSD(T) on a cluster": 0.32, "HSE06-D3(BJ)": 0.22, "rev-vdW-DF2": 0.29, "RPBE": 0.31, "ωB97M-V on a cluster": 0.33}], "agreement": {"margin": 0.03, "all methods but RPBE and ωB97M-V on a cluster and CCSD(T) on a cluster": {"on_each_member's_sign": {"agree": 3, "disagree": 0}, "on_each_pair's_order": {"agree": 2, "disagree": 0, "too_close_to_tell": 1}}, "all methods": {"on_each_member's_sign": {"agree": 3, "disagree": 0}, "on_each_pair's_order": {"agree": 2, "disagree": 0, "too_close_to_tell": 1}}, "HSE06-D3(BJ) against r²SCAN+rVV10": {"on_each_member's_sign": {"agree": 3, "disagree": 0}, "on_each_pair's_order": {"agree": 2, "disagree": 0, "too_close_to_tell": 1}, "mean_difference": 0.02, "mean_absolute_difference_as_percent_of_the_mean_size": 10.2, "mean_absolute_difference_in_changes_between_members_as_percent_of_their_mean_size": 26.3}, "rev-vdW-DF2 against r²SCAN+rVV10": {"on_each_member's_sign": {"agree": 3, "disagree": 0}, "on_each_pair's_order": {"agree": 2, "disagree": 0, "too_close_to_tell": 1}, "mean_difference": 0.0767, "mean_absolute_difference_as_percent_of_the_mean_size": 23.5, "mean_absolute_difference_in_changes_between_members_as_percent_of_their_mean_size": 36.8}, "RPBE against r²SCAN+rVV10": {"on_each_member's_sign": {"agree": 3, "disagree": 0}, "on_each_pair's_order": {"agree": 2, "disagree": 0, "too_close_to_tell": 1}, "mean_difference": 0.0533, "mean_absolute_difference_as_percent_of_the_mean_size": 16.3, "mean_absolute_difference_in_changes_between_members_as_percent_of_their_mean_size": 23.7}, "ωB97M-V on a cluster against r²SCAN+rVV10": {"on_each_member's_sign": {"agree": 2, "disagree": 0}, "on_each_pair's_order": {"agree": 1, "disagree": 0}, "mean_difference": 0.17, "mean_absolute_difference_as_percent_of_the_mean_size": 43.0, "mean_absolute_difference_in_changes_between_members_as_percent_of_their_mean_size": 34.3}}}, {"quantity": "the largest rise on the whole way from the reactants to the products, any desorption included, in eV", "methods_and_checks": [{"for": ["3C-SiC, at the two atoms of one dimer (bare Si and bare Si)"], "about": "Plane-wave PAW DFT on slabs in the DFT code, with no zero-point terms. A learned potential proposed the structures, r²SCAN+rVV10 converged them, and any other method is a single point on those. This sort of step missed our check against measurements. Against 3 measured activation energies of hydrides' and HCl's sticking on Si(001) and Ge(001), with zero-point terms added and the lowest of our mechanisms for each, r²SCAN+rVV10 was off by 0.33 eV on average (98% of their mean size), and too low in each. On the same structures the error was 0.26 eV (77%) in HSE06-D3(BJ), 0.21 eV (62%) in rev-vdW-DF2, 0.19 eV (57%) in RPBE. An apparent activation energy of sticking is only a rough measure of the saddle's energy from the gas. RPBE has no dispersion term, so can put a state that dispersion binds, as it does a large adsorbed molecule, far too high. The methods' agreement is therefore also counted without it."}, {"for": ["Ge, at the two atoms of one dimer (bare Ge and bare Ge)", "Si, at the two atoms of one dimer (bare Si and bare Si)"], "about": "Plane-wave PAW DFT on slabs in the DFT code, with no zero-point terms. A learned potential proposed the structures, r²SCAN+rVV10 converged them, and any other method is a single point on those. This sort of step missed our check against measurements. Against 3 measured activation energies of hydrides' and HCl's sticking on Si(001) and Ge(001), with zero-point terms added and the lowest of our mechanisms for each, r²SCAN+rVV10 was off by 0.33 eV on average (98% of their mean size), and too low in each. On the same structures the error was 0.26 eV (77%) in HSE06-D3(BJ), 0.21 eV (62%) in rev-vdW-DF2, 0.19 eV (57%) in RPBE. An apparent activation energy of sticking is only a rough measure of the saddle's energy from the gas. RPBE has no dispersion term, so can put a state that dispersion binds, as it does a large adsorbed molecule, far too high. The methods' agreement is therefore also counted without it. A value “on a cluster” is a hybrid's on the slab, corrected to the named method on a cluster that is cut from it, and so isn't independent of that hybrid's."}], "members": [{"member": "3C-SiC, at the two atoms of one dimer (bare Si and bare Si)", "r²SCAN+rVV10": 0.19, "HSE06-D3(BJ)": 0.17, "rev-vdW-DF2": 0.2, "RPBE": 0.26}, {"member": "Ge, at the two atoms of one dimer (bare Ge and bare Ge)", "r²SCAN+rVV10": 0.57, "HSE06-D3(BJ)": 0.65, "rev-vdW-DF2": 0.72, "RPBE": 0.74, "ωB97M-V on a cluster": 0.8}, {"member": "Si, at the two atoms of one dimer (bare Si and bare Si)", "r²SCAN+rVV10": 0.22, "CCSD(T) on a cluster": 0.32, "HSE06-D3(BJ)": 0.22, "rev-vdW-DF2": 0.29, "RPBE": 0.31, "ωB97M-V on a cluster": 0.33}], "agreement": {"margin": 0.03, "all methods but RPBE and ωB97M-V on a cluster and CCSD(T) on a cluster": {"on_each_member's_sign": {"agree": 3, "disagree": 0}, "on_each_pair's_order": {"agree": 2, "disagree": 0, "too_close_to_tell": 1}}, "all methods": {"on_each_member's_sign": {"agree": 3, "disagree": 0}, "on_each_pair's_order": {"agree": 2, "disagree": 0, "too_close_to_tell": 1}}, "HSE06-D3(BJ) against r²SCAN+rVV10": {"on_each_member's_sign": {"agree": 3, "disagree": 0}, "on_each_pair's_order": {"agree": 2, "disagree": 0, "too_close_to_tell": 1}, "mean_difference": 0.02, "mean_absolute_difference_as_percent_of_the_mean_size": 10.2, "mean_absolute_difference_in_changes_between_members_as_percent_of_their_mean_size": 26.3}, "rev-vdW-DF2 against r²SCAN+rVV10": {"on_each_member's_sign": {"agree": 3, "disagree": 0}, "on_each_pair's_order": {"agree": 2, "disagree": 0, "too_close_to_tell": 1}, "mean_difference": 0.0767, "mean_absolute_difference_as_percent_of_the_mean_size": 23.5, "mean_absolute_difference_in_changes_between_members_as_percent_of_their_mean_size": 36.8}, "RPBE against r²SCAN+rVV10": {"on_each_member's_sign": {"agree": 3, "disagree": 0}, "on_each_pair's_order": {"agree": 2, "disagree": 0, "too_close_to_tell": 1}, "mean_difference": 0.11, "mean_absolute_difference_as_percent_of_the_mean_size": 33.7, "mean_absolute_difference_in_changes_between_members_as_percent_of_their_mean_size": 26.3}, "ωB97M-V on a cluster against r²SCAN+rVV10": {"on_each_member's_sign": {"agree": 2, "disagree": 0}, "on_each_pair's_order": {"agree": 1, "disagree": 0}, "mean_difference": 0.17, "mean_absolute_difference_as_percent_of_the_mean_size": 43.0, "mean_absolute_difference_in_changes_between_members_as_percent_of_their_mean_size": 34.3}}}, {"quantity": "the saddle's energy from the gas, in eV", "methods_and_checks": [{"for": ["3C-SiC, at the two atoms of one dimer (bare Si and bare Si)"], "about": "Plane-wave PAW DFT on slabs in the DFT code, with no zero-point terms. A learned potential proposed the structures, r²SCAN+rVV10 converged them, and any other method is a single point on those. This sort of step missed our check against measurements. Against 3 measured activation energies of hydrides' and HCl's sticking on Si(001) and Ge(001), with zero-point terms added and the lowest of our mechanisms for each, r²SCAN+rVV10 was off by 0.33 eV on average (98% of their mean size), and too low in each. On the same structures the error was 0.26 eV (77%) in HSE06-D3(BJ), 0.21 eV (62%) in rev-vdW-DF2, 0.19 eV (57%) in RPBE. An apparent activation energy of sticking is only a rough measure of the saddle's energy from the gas. RPBE has no dispersion term, so can put a state that dispersion binds, as it does a large adsorbed molecule, far too high. The methods' agreement is therefore also counted without it."}, {"for": ["Ge, at the two atoms of one dimer (bare Ge and bare Ge)", "Si, at the two atoms of one dimer (bare Si and bare Si)"], "about": "Plane-wave PAW DFT on slabs in the DFT code, with no zero-point terms. A learned potential proposed the structures, r²SCAN+rVV10 converged them, and any other method is a single point on those. This sort of step missed our check against measurements. Against 3 measured activation energies of hydrides' and HCl's sticking on Si(001) and Ge(001), with zero-point terms added and the lowest of our mechanisms for each, r²SCAN+rVV10 was off by 0.33 eV on average (98% of their mean size), and too low in each. On the same structures the error was 0.26 eV (77%) in HSE06-D3(BJ), 0.21 eV (62%) in rev-vdW-DF2, 0.19 eV (57%) in RPBE. An apparent activation energy of sticking is only a rough measure of the saddle's energy from the gas. RPBE has no dispersion term, so can put a state that dispersion binds, as it does a large adsorbed molecule, far too high. The methods' agreement is therefore also counted without it. A value “on a cluster” is a hybrid's on the slab, corrected to the named method on a cluster that is cut from it, and so isn't independent of that hybrid's."}], "members": [{"member": "3C-SiC, at the two atoms of one dimer (bare Si and bare Si)", "r²SCAN+rVV10": -0.51, "HSE06-D3(BJ)": -0.72, "rev-vdW-DF2": -0.41, "RPBE": 0.25}, {"member": "Ge, at the two atoms of one dimer (bare Ge and bare Ge)", "r²SCAN+rVV10": 0.08, "HSE06-D3(BJ)": 0.04, "rev-vdW-DF2": 0.28, "RPBE": 0.74, "ωB97M-V on a cluster": 0.23}, {"member": "Si, at the two atoms of one dimer (bare Si and bare Si)", "r²SCAN+rVV10": -0.25, "CCSD(T) on a cluster": -0.09, "HSE06-D3(BJ)": -0.37, "rev-vdW-DF2": -0.15, "RPBE": 0.32, "ωB97M-V on a cluster": -0.2}], "agreement": {"margin": 0.03, "all methods but RPBE and ωB97M-V on a cluster and CCSD(T) on a cluster": {"on_each_member's_sign": {"agree": 3, "disagree": 0}, "on_each_pair's_order": {"agree": 3, "disagree": 0}}, "all methods": {"on_each_member's_sign": {"agree": 1, "disagree": 2}, "on_each_pair's_order": {"agree": 3, "disagree": 0}}, "HSE06-D3(BJ) against r²SCAN+rVV10": {"on_each_member's_sign": {"agree": 3, "disagree": 0}, "on_each_pair's_order": {"agree": 3, "disagree": 0}, "mean_difference": -0.123, "mean_absolute_difference_as_percent_of_the_mean_size": 44.0, "mean_absolute_difference_in_changes_between_members_as_percent_of_their_mean_size": 28.8}, "rev-vdW-DF2 against r²SCAN+rVV10": {"on_each_member's_sign": {"agree": 3, "disagree": 0}, "on_each_pair's_order": {"agree": 3, "disagree": 0}, "mean_difference": 0.133, "mean_absolute_difference_as_percent_of_the_mean_size": 47.6, "mean_absolute_difference_in_changes_between_members_as_percent_of_their_mean_size": 16.9}, "RPBE against r²SCAN+rVV10": {"on_each_member's_sign": {"agree": 1, "disagree": 2}, "on_each_pair's_order": {"agree": 3, "disagree": 0}, "mean_difference": 0.663, "mean_absolute_difference_as_percent_of_the_mean_size": 236.9, "mean_absolute_difference_in_changes_between_members_as_percent_of_their_mean_size": 32.2}, "ωB97M-V on a cluster against r²SCAN+rVV10": {"on_each_member's_sign": {"agree": 2, "disagree": 0}, "on_each_pair's_order": {"agree": 1, "disagree": 0}, "mean_difference": 0.1, "mean_absolute_difference_as_percent_of_the_mean_size": 60.6, "mean_absolute_difference_in_changes_between_members_as_percent_of_their_mean_size": 30.3}}}, {"quantity": "the adsorption energy, in eV", "methods_and_checks": [{"for": ["3C-SiC, at the two atoms of one dimer (bare Si and bare Si)"], "about": "Plane-wave PAW DFT on slabs in the DFT code, with no zero-point terms. A learned potential proposed the structures, r²SCAN+rVV10 converged them, and any other method is a single point on those. This sort of step missed our check against measurements. Against 3 measured activation energies of hydrides' and HCl's sticking on Si(001) and Ge(001), with zero-point terms added and the lowest of our mechanisms for each, r²SCAN+rVV10 was off by 0.33 eV on average (98% of their mean size), and too low in each. On the same structures the error was 0.26 eV (77%) in HSE06-D3(BJ), 0.21 eV (62%) in rev-vdW-DF2, 0.19 eV (57%) in RPBE. An apparent activation energy of sticking is only a rough measure of the saddle's energy from the gas. RPBE has no dispersion term, so can put a state that dispersion binds, as it does a large adsorbed molecule, far too high. The methods' agreement is therefore also counted without it."}, {"for": ["Ge, at the two atoms of one dimer (bare Ge and bare Ge)", "Si, at the two atoms of one dimer (bare Si and bare Si)"], "about": "Plane-wave PAW DFT on slabs in the DFT code, with no zero-point terms. A learned potential proposed the structures, r²SCAN+rVV10 converged them, and any other method is a single point on those. This sort of step missed our check against measurements. Against 3 measured activation energies of hydrides' and HCl's sticking on Si(001) and Ge(001), with zero-point terms added and the lowest of our mechanisms for each, r²SCAN+rVV10 was off by 0.33 eV on average (98% of their mean size), and too low in each. On the same structures the error was 0.26 eV (77%) in HSE06-D3(BJ), 0.21 eV (62%) in rev-vdW-DF2, 0.19 eV (57%) in RPBE. An apparent activation energy of sticking is only a rough measure of the saddle's energy from the gas. RPBE has no dispersion term, so can put a state that dispersion binds, as it does a large adsorbed molecule, far too high. The methods' agreement is therefore also counted without it. A value “on a cluster” is a hybrid's on the slab, corrected to the named method on a cluster that is cut from it, and so isn't independent of that hybrid's."}], "members": [{"member": "3C-SiC, at the two atoms of one dimer (bare Si and bare Si)", "r²SCAN+rVV10": -0.7, "HSE06-D3(BJ)": -0.89, "rev-vdW-DF2": -0.61, "RPBE": -0.01}, {"member": "Ge, at the two atoms of one dimer (bare Ge and bare Ge)", "r²SCAN+rVV10": -0.49, "HSE06-D3(BJ)": -0.6, "rev-vdW-DF2": -0.44, "RPBE": 0.17, "ωB97M-V on a cluster": -0.57}, {"member": "Si, at the two atoms of one dimer (bare Si and bare Si)", "r²SCAN+rVV10": -0.47, "CCSD(T) on a cluster": -0.42, "HSE06-D3(BJ)": -0.59, "rev-vdW-DF2": -0.45, "RPBE": 0.01, "ωB97M-V on a cluster": -0.54}], "agreement": {"margin": 0.03, "all methods but RPBE and ωB97M-V on a cluster and CCSD(T) on a cluster": {"on_each_member's_sign": {"agree": 3, "disagree": 0}, "on_each_pair's_order": {"agree": 2, "disagree": 0, "too_close_to_tell": 1}}, "all methods": {"on_each_member's_sign": {"agree": 0, "disagree": 1, "too_close_to_tell": 2}, "on_each_pair's_order": {"agree": 1, "disagree": 0, "too_close_to_tell": 2}}, "HSE06-D3(BJ) against r²SCAN+rVV10": {"on_each_member's_sign": {"agree": 3, "disagree": 0}, "on_each_pair's_order": {"agree": 2, "disagree": 0, "too_close_to_tell": 1}, "mean_difference": -0.14, "mean_absolute_difference_as_percent_of_the_mean_size": 25.3, "mean_absolute_difference_in_changes_between_members_as_percent_of_their_mean_size": 34.8}, "rev-vdW-DF2 against r²SCAN+rVV10": {"on_each_member's_sign": {"agree": 3, "disagree": 0}, "on_each_pair's_order": {"agree": 2, "disagree": 0, "too_close_to_tell": 1}, "mean_difference": 0.0533, "mean_absolute_difference_as_percent_of_the_mean_size": 9.6, "mean_absolute_difference_in_changes_between_members_as_percent_of_their_mean_size": 30.4}, "RPBE against r²SCAN+rVV10": {"on_each_member's_sign": {"agree": 0, "disagree": 1, "too_close_to_tell": 2}, "on_each_pair's_order": {"agree": 1, "disagree": 0, "too_close_to_tell": 2}, "mean_difference": 0.61, "mean_absolute_difference_as_percent_of_the_mean_size": 110.2, "mean_absolute_difference_in_changes_between_members_as_percent_of_their_mean_size": 91.3}, "ωB97M-V on a cluster against r²SCAN+rVV10": {"on_each_member's_sign": {"agree": 2, "disagree": 0}, "on_each_pair's_order": {"agree": 0, "disagree": 0, "too_close_to_tell": 1}, "mean_difference": -0.075, "mean_absolute_difference_as_percent_of_the_mean_size": 15.6, "mean_absolute_difference_in_changes_between_members_as_percent_of_their_mean_size": null}}}, {"quantity": "the reaction energy, in eV", "methods_and_checks": [{"for": ["3C-SiC, at the two atoms of one dimer (bare Si and bare Si)"], "about": "Plane-wave PAW DFT on slabs in the DFT code, with no zero-point terms. A learned potential proposed the structures, r²SCAN+rVV10 converged them, and any other method is a single point on those. This sort of step missed our check against measurements. Against 3 measured activation energies of hydrides' and HCl's sticking on Si(001) and Ge(001), with zero-point terms added and the lowest of our mechanisms for each, r²SCAN+rVV10 was off by 0.33 eV on average (98% of their mean size), and too low in each. On the same structures the error was 0.26 eV (77%) in HSE06-D3(BJ), 0.21 eV (62%) in rev-vdW-DF2, 0.19 eV (57%) in RPBE. An apparent activation energy of sticking is only a rough measure of the saddle's energy from the gas. RPBE has no dispersion term, so can put a state that dispersion binds, as it does a large adsorbed molecule, far too high. The methods' agreement is therefore also counted without it."}, {"for": ["Ge, at the two atoms of one dimer (bare Ge and bare Ge)", "Si, at the two atoms of one dimer (bare Si and bare Si)"], "about": "Plane-wave PAW DFT on slabs in the DFT code, with no zero-point terms. A learned potential proposed the structures, r²SCAN+rVV10 converged them, and any other method is a single point on those. This sort of step missed our check against measurements. Against 3 measured activation energies of hydrides' and HCl's sticking on Si(001) and Ge(001), with zero-point terms added and the lowest of our mechanisms for each, r²SCAN+rVV10 was off by 0.33 eV on average (98% of their mean size), and too low in each. On the same structures the error was 0.26 eV (77%) in HSE06-D3(BJ), 0.21 eV (62%) in rev-vdW-DF2, 0.19 eV (57%) in RPBE. An apparent activation energy of sticking is only a rough measure of the saddle's energy from the gas. RPBE has no dispersion term, so can put a state that dispersion binds, as it does a large adsorbed molecule, far too high. The methods' agreement is therefore also counted without it. A value “on a cluster” is a hybrid's on the slab, corrected to the named method on a cluster that is cut from it, and so isn't independent of that hybrid's."}], "members": [{"member": "3C-SiC, at the two atoms of one dimer (bare Si and bare Si)", "r²SCAN+rVV10": -3.13, "HSE06-D3(BJ)": -3.41, "rev-vdW-DF2": -2.84, "RPBE": -2.2}, {"member": "Ge, at the two atoms of one dimer (bare Ge and bare Ge)", "r²SCAN+rVV10": -1.74, "HSE06-D3(BJ)": -1.85, "rev-vdW-DF2": -1.35, "RPBE": -0.93, "ωB97M-V on a cluster": -1.82}, {"member": "Si, at the two atoms of one dimer (bare Si and bare Si)", "r²SCAN+rVV10": -2.42, "CCSD(T) on a cluster": -2.41, "HSE06-D3(BJ)": -2.53, "rev-vdW-DF2": -2.22, "RPBE": -1.71, "ωB97M-V on a cluster": -2.46}], "agreement": {"margin": 0.03, "all methods but RPBE and ωB97M-V on a cluster and CCSD(T) on a cluster": {"on_each_member's_sign": {"agree": 3, "disagree": 0}, "on_each_pair's_order": {"agree": 3, "disagree": 0}}, "all methods": {"on_each_member's_sign": {"agree": 3, "disagree": 0}, "on_each_pair's_order": {"agree": 3, "disagree": 0}}, "HSE06-D3(BJ) against r²SCAN+rVV10": {"on_each_member's_sign": {"agree": 3, "disagree": 0}, "on_each_pair's_order": {"agree": 3, "disagree": 0}, "mean_difference": -0.167, "mean_absolute_difference_as_percent_of_the_mean_size": 6.9, "mean_absolute_difference_in_changes_between_members_as_percent_of_their_mean_size": 12.2}, "rev-vdW-DF2 against r²SCAN+rVV10": {"on_each_member's_sign": {"agree": 3, "disagree": 0}, "on_each_pair's_order": {"agree": 3, "disagree": 0}, "mean_difference": 0.293, "mean_absolute_difference_as_percent_of_the_mean_size": 12.1, "mean_absolute_difference_in_changes_between_members_as_percent_of_their_mean_size": 13.7}, "RPBE against r²SCAN+rVV10": {"on_each_member's_sign": {"agree": 3, "disagree": 0}, "on_each_pair's_order": {"agree": 3, "disagree": 0}, "mean_difference": 0.817, "mean_absolute_difference_as_percent_of_the_mean_size": 33.6, "mean_absolute_difference_in_changes_between_members_as_percent_of_their_mean_size": 15.8}, "ωB97M-V on a cluster against r²SCAN+rVV10": {"on_each_member's_sign": {"agree": 2, "disagree": 0}, "on_each_pair's_order": {"agree": 1, "disagree": 0}, "mean_difference": -0.06, "mean_absolute_difference_as_percent_of_the_mean_size": 2.9, "mean_absolute_difference_in_changes_between_members_as_percent_of_their_mean_size": 5.9}}}]}